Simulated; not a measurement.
{"formula": "Ba3Ag2Au4", "space_group": "C2/m", "property": "Mössbauer parameters", "of": {"nucleus": "197Au"}, "method": {"name": "r²SCAN", "program": "dft", "known_error": "Those of linear gold(I) were 11 to 38% too small, and those of square-planar gold(III) up to 1.9 mm/s off, most of all where the measured one is near zero."}, "notes": ["Spin–orbit coupling is left out, which can move the gradients at and beside Au. In our tests it moved some heavy elements' by next to nothing, and Bi's in Bi₂Se₃ by over half.", "The line was fitted to shifts from −1.47 to +2.45 mm/s, so one outside that range may be further off."], "values": {"sites": {"Au1": {"isomer_shift_mm_per_s": null, "quadrupole_splitting_mm_per_s": 2.56, "Vzz_1e21_V_per_m2": 24.2, "asymmetry": 0.01, "Vzz_axis": "at 89° to its shortest bond (to Ag)"}, "Au2": {"isomer_shift_mm_per_s": null, "quadrupole_splitting_mm_per_s": 2.64, "Vzz_1e21_V_per_m2": 24.9, "asymmetry": 0.02, "Vzz_axis": "at 88° to its shortest bond (to Ag)"}}}, "structure": {"cell": {"a": 11.95, "b": 4.828, "c": 9.405, "beta": 107.67}, "sites": [["Ba", "2a", 0, 0, 0], ["Ba", "4i", 0.3362, 0, 0.3293], ["Ag", "4i", 0.3853, 0, 0.7185], ["Au", "4i", 0.0599, 0, 0.3912], ["Au", "4i", 0.2801, 0, 0.9438]], "relaxed_in": "r²SCAN", "starting_structure": "a calculated one from the Alexandria database"}, "ground_state": {"method": "r²SCAN", "program": "dft", "energy_above_hull_meV_per_atom": 1, "magnetic_order": "none"}, "notes_on_the_results": {"notes": ["The parameters are for atoms at rest. Velocities are for the γ ray of 77.3 keV. The splitting has the sign of eQVzz, for the ground level's tabulated quadrupole moment Q of +547 mb (Stone, IAEA, INDC(NDS)-0833, 2021). A site's number counts its element's sites in the structure's order.", "At Au1 the isomer shift comes out as +5.69 mm/s.", "At Au2 the isomer shift comes out as +5.62 mm/s.", "By Löwdin's projections in the DFT code, Au1's d orbitals hold 9.76 electrons, and dxy + dx²−y² − (dxz + dyz)/2 − dz² is −0.01, with z along the axis of Vzz; Au2's d orbitals hold 9.75 electrons, and dxy + dx²−y² − (dxz + dyz)/2 − dz² is −0.01, with z along the axis of Vzz. These counts move charge from anions to cations, so they compare only between sites with like neighbours, and to about 0.03 electron. A positive imbalance makes Vzz more positive, but uneven p orbitals, which aren't counted, often outweigh it.", "The isomer shift is against a source in Pt, from the density at the nucleus by a straight line that is fitted to the measured shifts of 12 sites. It misses those by nearly a fifth of their range, so the shift isn't given as a value."]}, "run_times": {"this_property": ["r²SCAN single point with electric field gradients (9 atoms, 1,600 k-points): 78 s on 16 vCPUs (Intel Xeon).", "r²SCAN single point with electric field gradients on a coarser k-mesh as a check (9 atoms, 768 k-points): 7.7 min on 4 vCPUs (Intel Xeon).", "r²SCAN single point (9 atoms, 400 k-points): 20 s on 16 vCPUs (AMD EPYC).", "Together these used 57 vCPU-minutes."]}}